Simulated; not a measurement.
{"material": "amorphous Zn₅₆Si₂₄Sn₂₀ oxide", "family": "amorphous oxide semiconductors", "design": {"base": "Zn", "second": "Si", "second_percent": 24, "third": "Sn", "third_percent": 20, "fourth": null, "fourth_percent": 0}, "nominal_atomic_percent": {"O": 59.02, "Si": 9.84, "Sn": 8.2, "Zn": 22.95}, "method": "One cell of this glass, which learned potentials quenched from the melt and DFT then relaxed. One cell's values scatter about the glass's. Springs kept the hot anions from pairing. So fast a quench leaves more disorder than a real glass has, and the composition may really crystallise or unmix. VASP then calculated the cells in r²SCAN+rVV10 at one k-point, without spin. A cell counts as relaxed if no force is over 0.15 eV/Å. A learned potential proposes how the ions follow a strain or a field, and directions in which it slides are pinned. That can leave one cell's modulus a fifth too high. The moduli are Voigt's averages, an upper bound. Neighbours are counted within 1.32 times the cation's usual distance to its three nearest anions, and their means are over the cations. The mean bond length averages each kind of bond's median. The formation energy is from the elements' crystals and molecules, whose runs had their own cutoff and k-meshes, with no correction. The electrons' responses are plain r²SCAN's. ε∞ is from our DFT code, by perturbation theory on a 3×3×3 mesh, with the cells as VASP had relaxed them. The ions' part of κ is VASP's, with Born charges from a finite field at one k-point. The spectrum is VASP's, of independent electrons on a 3×3×3 mesh, with the empty bands raised by HSE06's shift. Tauc's line is fitted where α is 30,000 to 200,000 per cm, and no gap is given where it ends well below the cells' lowest transitions. The index is at 633 nm, from our DFT code's ε∞, with that spectrum's dispersion.", "check_against_measurements": {"summary": "Against measurements on dense films and bulk glasses of oxides and oxynitrides, this method's mean error, and its root-mean-square error in a change, were: density 1% low and 5% (45 cases); Young's modulus 18% low and 21% (29 cases); index 1% high and 3% (34 cases); dielectric constant κ 3% low and 37% (76 cases); Tauc gap 13% low and 23% (31 cases, and 1 with no value). Over amorphous materials of all sorts, they were 1% high and 2% for 50 bond lengths, and 1% high and 13% for 53 coordination numbers. No formation energy or thermal conductivity was compared. Those cases had ε∞ from VASP's finite field at one k-point, so the index and κ with our DFT code's ε∞ haven't been compared with measurements.", "properties": {"density": {"bar": "met", "least_change_taken_as_resolved": "12%"}, "Young's modulus": {"bar": "missed, with an error in a change of 21% (23% among films), against a bar of 11% and 64% for predicting no change", "least_change_taken_as_resolved": "26%"}, "refractive index": {"bar": "missed, with an error in a change of 4.1% among films, against a bar of 3.5% and 19% for predicting no change", "least_change_taken_as_resolved": "7%"}, "dielectric constant κ": {"bar": "missed, with an error in a change of 37% (45% among films), against a bar of 15% and 90% for predicting no change", "least_change_taken_as_resolved": "57%"}, "mean bond length": {"bar": "missed, with an error in a change of 2.7% among films, against a bar of 2% and 22% for predicting no change", "least_change_taken_as_resolved": "4%"}, "mean coordination number": {"bar": "missed, with an error in a change of 13% (15% among films), against a bar of 10% and 69% for predicting no change", "least_change_taken_as_resolved": "17%"}}}, "atoms_in_the_cell": {"O": 59, "Si": 10, "Sn": 8, "Zn": 23}, "density_g_per_cm3": 4.785, "youngs_modulus_gpa": 75.026, "mean_coordination": 4.439, "mean_bond_length_angstrom": 1.924, "formation_energy_ev_per_atom": -2.012, "static_dielectric_constant": 10.883, "refractive_index": 1.873, "bulk_modulus_gpa": 89.023, "shear_modulus_gpa": 27.592, "electronic_dielectric_constant": 3.397, "hse06_gap_between_levels_at_gamma_ev": 3.042, "failures": [], "structure_from_the_learned_potential": {"cubic_cell_side_angstrom": 10.88, "positions_angstrom": {"O": [[10.737, 8.529, 7.246], [0.676, 10.078, 10.264], [7.181, 7.155, 0.151], [3.115, 5.011, 0.502], [2.49, 8.987, 8.213], [2.133, 6.15, 8.527], [1.855, 7.14, 5.35], [3.352, 10.137, 10.51], [5.22, 1.23, 5.497], [9.126, 3.698, 2.133], [5.252, 6.346, 8.512], [2.846, 3.682, 8.931], [5.285, 7.231, 5.508], [7.45, 8.303, 8.266], [0.056, 2.478, 6.108], [6.323, 9.688, 6.107], [8.382, 3.635, 8.148], [4.654, 6.017, 3.071], [9.116, 6.422, 1.579], [3.776, 9.977, 5.373], [0.501, 6.141, 0.196], [6.361, 4.525, 1.539], [8.721, 7.837, 5.357], [8.966, 5.817, 9.717], [0.492, 3.55, 0.897], [2.04, 8.184, 0.969], [7.221, 7.858, 2.972], [1.928, 10.822, 1.791], [10.862, 4.158, 8.882], [3.634, 0.492, 8.252], [10.67, 8.953, 3.471], [4.363, 4.525, 6.285], [9.063, 2.508, 10.635], [5.916, 10.379, 3.683], [9.479, 8.342, 10.664], [1.996, 1.519, 10.752], [5.586, 3.47, 4.087], [5.81, 10.314, 1.111], [9.765, 0.171, 5.314], [7.155, 1.134, 7.59], [4.773, 7.417, 0.824], [1.702, 5.797, 2.962], [8.156, 2.136, 4.307], [6.62, 1.661, 2.045], [10.436, 5.977, 4.113], [0.802, 2.687, 3.618], [5.091, 2.499, 10.437], [3.482, 2.546, 2.341], [3.336, 8.42, 3.002], [1.446, 4.591, 5.372], [10.422, 1.348, 1.774], [1.107, 0.067, 6.65], [9.473, 5.787, 7.178], [5.126, 9.213, 8.827], [7.402, 5.221, 4.277], [7.722, 0.213, 9.987], [9.995, 0.797, 7.979], [8.245, 10.477, 2.259], [2.636, 2.225, 5.441]], "Si": [[1.251, 2.998, 5.13], [1.14, 5.926, 4.498], [1.916, 10.787, 0.142], [9.444, 4.818, 8.495], [9.889, 2.74, 1.076], [5.285, 10.539, 5.197], [8.785, 6.868, 0.041], [3.649, 9.865, 8.877], [10.629, 0.93, 6.471], [6.675, 0.049, 2.352]], "Sn": [[6.326, 6.502, 1.886], [1.469, 4.78, 10.038], [7.309, 3.412, 3.004], [1.622, 2.049, 1.923], [8.521, 1.803, 8.878], [5.422, 5.309, 4.821], [3.077, 6.629, 1.749], [3.792, 5.169, 8.019]], "Zn": [[6.952, 8.334, 4.799], [7.134, 1.751, 5.821], [9.231, 7.715, 3.134], [4.562, 3.631, 1.026], [0.627, 9.987, 8.315], [6.187, 1.1, 10.879], [5.694, 7.614, 9.907], [4.222, 9.283, 1.443], [3.555, 8.098, 4.867], [6.961, 10.167, 8.163], [8.688, 9.997, 0.396], [2.938, 0.59, 6.431], [1.472, 9.067, 2.697], [9.435, 0.806, 3.475], [0.535, 8.056, 10.752], [8.927, 5.791, 5.328], [3.556, 1.987, 9.48], [9.005, 7.699, 7.452], [4.096, 2.334, 4.189], [1.492, 7.479, 7.308], [5.858, 7.796, 7.288], [10.718, 5.343, 1.969], [10.313, 9.114, 5.368]]}}, "structure_relaxed_by_dft": {"cubic_cell_side_angstrom": 10.847, "positions_angstrom": {"O": [[10.696, 8.511, 7.246], [0.657, 10.05, 10.263], [7.133, 7.122, 0.114], [3.101, 4.98, 0.495], [2.464, 8.943, 8.208], [2.108, 6.126, 8.53], [1.842, 7.139, 5.343], [3.345, 10.066, 10.499], [5.192, 1.245, 5.521], [9.141, 3.717, 2.121], [5.22, 6.287, 8.476], [2.814, 3.647, 8.902], [5.28, 7.198, 5.491], [7.428, 8.27, 8.24], [0.038, 2.472, 6.09], [6.311, 9.667, 6.082], [8.334, 3.625, 8.098], [4.658, 5.97, 3.049], [9.024, 6.437, 1.578], [3.761, 9.951, 5.357], [0.449, 6.092, 0.222], [6.368, 4.501, 1.512], [8.696, 7.818, 5.313], [8.93, 5.795, 9.66], [0.526, 3.509, 0.86], [2.007, 8.129, 0.985], [7.14, 7.905, 2.937], [1.945, 10.783, 1.822], [10.814, 4.112, 8.852], [3.623, 0.478, 8.243], [10.63, 8.968, 3.457], [4.283, 4.534, 6.222], [9.013, 2.522, 10.606], [5.884, 10.404, 3.665], [9.439, 8.316, 10.594], [2.015, 1.492, 10.732], [5.61, 3.437, 4.095], [5.812, 10.288, 1.09], [9.706, 0.162, 5.314], [7.13, 1.139, 7.562], [4.752, 7.381, 0.824], [1.754, 5.733, 2.979], [8.159, 2.141, 4.29], [6.654, 1.663, 2.011], [10.421, 5.966, 4.063], [0.818, 2.715, 3.601], [5.102, 2.518, 10.379], [3.502, 2.531, 2.329], [3.347, 8.383, 3.001], [1.415, 4.594, 5.405], [10.395, 1.339, 1.77], [1.099, 0.057, 6.621], [9.466, 5.765, 7.127], [5.109, 9.163, 8.788], [7.387, 5.234, 4.222], [7.712, 0.212, 9.95], [9.975, 0.794, 7.975], [8.243, 10.423, 2.26], [2.625, 2.226, 5.433]], "Si": [[1.24, 3.004, 5.13], [1.151, 5.91, 4.49], [1.917, 10.729, 0.17], [9.411, 4.795, 8.441], [9.879, 2.733, 1.06], [5.268, 10.526, 5.186], [8.736, 6.849, 0.012], [3.634, 9.815, 8.863], [10.586, 0.922, 6.453], [6.676, 0.051, 2.338]], "Sn": [[6.335, 6.476, 1.874], [1.439, 4.739, 10.03], [7.314, 3.406, 2.983], [1.639, 2.042, 1.921], [8.492, 1.804, 8.848], [5.409, 5.284, 4.796], [3.076, 6.594, 1.744], [3.746, 5.128, 7.984]], "Zn": [[6.924, 8.312, 4.787], [7.108, 1.777, 5.797], [9.151, 7.795, 3.086], [4.569, 3.635, 1.013], [0.61, 9.974, 8.315], [6.179, 1.111, 10.833], [5.626, 7.571, 9.876], [4.25, 9.256, 1.473], [3.55, 8.074, 4.874], [6.939, 10.135, 8.127], [8.681, 9.975, 0.381], [2.931, 0.597, 6.425], [1.481, 9.026, 2.718], [9.423, 0.784, 3.467], [0.516, 8.009, 10.718], [8.913, 5.797, 5.277], [3.551, 1.97, 9.469], [8.977, 7.668, 7.434], [4.089, 2.329, 4.179], [1.459, 7.445, 7.309], [5.849, 7.741, 7.272], [10.636, 5.342, 2.011], [10.297, 9.075, 5.364]]}}, "run_times": ["r²SCAN response to a field in our DFT code, 4 runs (100 atoms): 25 to 33 s each on one H100."]}